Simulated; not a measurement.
{"formula": "La2NiPt3Sn4", "space_group": "P-4m2", "property": "Bader charges", "method": {"name": "r²SCAN, with Bader's analysis of the density", "program": "our DFT code", "known_error": "In our tests on over 100 crystals, our DFT code's and VASP's mean charges of an element differed by 0.01 e in the median, and by about 0.3 e at most, in perchlorates, where our DFT code's match a calculation with all the electrons."}, "notes": ["Sites are numbered by element in the order of the structure's list, and are given only where an element's atoms differ by 0.05 e or more.", "A Bader charge is not an oxidation state: in a salt it's usually smaller, and in an alloy it also counts how the atoms share the space.", "Our own script averages the atoms' charges, and gives any maximum of the density on a bond between two like atoms of a non-metal or metalloid to those atoms.", "Electrons between the atoms, as in an electride, count as an atom's unless the density has a maximum there.", "The values leave out spin–orbit coupling."], "values": {"mean_charges_e": {"La": 1.64, "Ni": -0.4, "Pt": -1.45, "Sn": 0.37}, "charges_of_unlike_sites_e": {"Pt1": -1.29, "Pt2": -1.52, "Sn1": 0.5, "Sn2": 0.5, "Sn3": 0.23}, "mean_basin_volumes_Å3": {"La": 22.9, "Ni": 17.0, "Pt": 26.0, "Sn": 20.5}}, "structure": {"cell": {"a": 4.578, "c": 10.624}, "sites": [["La", "2g", 0, 0.5, 0.2407], ["Ni", "1a", 0, 0, 0], ["Pt", "1b", 0.5, 0.5, 0], ["Pt", "2g", 0, 0.5, 0.6313], ["Sn", "1c", 0.5, 0.5, 0.5], ["Sn", "1d", 0, 0, 0.5], ["Sn", "2g", 0, 0.5, 0.8791]], "relaxed_in": "r²SCAN", "starting_structure": "a calculated one from the Alexandria database"}, "ground_state": {"method": "r²SCAN", "program": "our DFT code", "energy_above_hull_meV_per_atom": 19, "magnetic_order": "none"}, "run_times": {"this_property": ["Our DFT code, r²SCAN single point with Bader charges (10 atoms, 384 k-points): 49 s on 4 vCPUs (AMD EPYC)."]}}